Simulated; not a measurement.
{"formula": "AcNpPO2", "space_group": "Cmcm", "property": "relaxed structure and formation energy", "method": {"name": "r²SCAN", "program": "dft", "known_error": "On compounds of Pa to Cm in our tests, with or without rVV10, it missed over 50 measured formation enthalpies by 0.07 to 0.08 eV per atom and 147 volumes by 2.2% on average."}, "notes": ["A learned potential took the relaxation's first steps, and DFT finished it. No distortion of lower symmetry was looked for, except any that an order of spins or orbitals brings, so the crystal may be unstable against one.", "The values with spin–orbit coupling rest on a further run, with no atom moved and the spins started along c. All the others leave it out. With Pa to Cm we haven't tested the coupling's effect on the formation energy against measurement, and it can differ much between functionals and between programs.", "The hull is built from a list of measured and predicted phases of these elements, in the same method. Most of those were relaxed by a learned potential and then loosely by DFT, which in a few left the potential's cell as it was.", "In our tests the cohesive energies of Th to Cm missed by up to 1 eV per atom.", "Our list of phases has no other structure of this formula, so none was compared.", "A partly filled 5f shell has several states in r²SCAN, and a calculation can end in one that is up to 0.1 eV per atom above the lowest, with another gap and another ranking of the magnetic orders.", "The moments on neptunium are the spins alone, without the orbital moment, which opposes the spin and is usually as large or larger. The real moments on neptunium, and their order, may be quite different, or they may vanish.", "Actinium and neptunium have no stable isotopes, so this crystal is radioactive.", "Without a U, r²SCAN can turn an insulating oxide or halide with moments into a metal.", "r²SCAN can give a metal moments that are too large, or that the real one lacks, and can choose the wrong order."], "caution": "Some of these results are doubtful; see the notes after them.", "structure": {"cell": {"a": 4.073, "b": 12.299, "c": 7.717}, "sites": [["Ac", "4c", 0, 0.2692, 0.25], ["Np", "4a", 0, 0, 0], ["P", "4c", 0, 0.5382, 0.25], ["O", "8f", 0, 0.1657, 0.5563]], "relaxed_in": "r²SCAN", "before_relaxation": {"source": "a calculated one from the Alexandria database", "space_group": "Cmcm", "cell": {"a": 4.056, "b": 12.304, "c": 7.655}, "sites": [["Ac", "4c", 0, 0.269, 0.25], ["Np", "4a", 0, 0, 0], ["P", "4c", 0, 0.5383, 0.25], ["O", "8f", 0, 0.165, 0.5554]]}}, "values": {"formation_energy_eV_per_atom": -2.908, "energy_above_hull_meV_per_atom": 6, "cohesive_energy_eV_per_atom": 6.3, "band_gap_eV": 0.0, "states_at_fermi_level_per_eV_per_atom": 0.007, "unenhanced_sommerfeld_coefficient_mJ_per_K2_per_mol_of_atoms": 0.016, "density_g_per_cm3": 9.06, "volume_Å3_per_atom": 19.33, "magnetic_order": "ferromagnetic", "kind_of_order_is_decided_in_this_method": false, "net_moment_μB_per_formula_unit": 3.0, "formation_energy_with_spin_orbit_eV_per_atom": -2.914, "band_gap_with_spin_orbit_eV": 0.0, "states_at_fermi_level_with_spin_orbit_per_eV_per_atom": 0.01, "dimensions_of_bonding": 3, "is_polar": false, "nearest_neighbours_Å": {"Np–O": 2.08, "Ac–O": 2.65, "Np–P": 2.84}, "neighbours": {"Ac": "6 O (4 at 2.65 and 2 at 2.69 Å) and 3 P (1 at 3.31 and 2 at 3.50 Å)", "Np": "2 O at 2.08 Å (180° apart) and 4 P at 2.84 Å [NpO₂P₄ octahedron]", "P": "4 Np at 2.84 Å and 3 Ac (1 at 3.31 and 2 at 3.50 Å)", "O": "1 Np at 2.08 Å and 3 Ac (2 at 2.65 and 1 at 2.69 Å)"}, "shortest_distances_of_other_pairs_Å": {"Ac–Np": 3.83, "Np–Np": 3.86}, "lowest_mixture_of_other_formulas": [{"formula": "NpO2", "space_group": "Fm-3m", "share_of_atoms": 0.6, "formation_energy_eV_per_atom": -3.689, "structure_is_from": "the Materials Project"}, {"formula": "AcP", "space_group": "Fm-3m", "share_of_atoms": 0.4, "formation_energy_eV_per_atom": -1.75, "structure_is_by_analogy": true}], "energy_above_that_mixture_meV_per_atom": 6}, "notes_on_the_results": {"notes": ["The states at the Fermi level are averaged over about 0.1 eV. The mesh of k-points doesn't resolve so few, so they and the Sommerfeld coefficient are only rough.", "Through its 3 P and 6 O, Ac shares faces with 2 Ac and 2 Np, edges with 4 Ac and 4 Np, and corners with 4 Ac and 4 Np. Through its 4 P and 2 O, Np shares faces with 2 Ac, edges with 4 Ac and 4 Np, and corners with 4 Ac and 4 Np (Np–P–Np 161°).", "The formation energy is relative to fcc Ac, α-Np, black P (measured enthalpies usually start from red P or else from white P, which lies higher) and O₂ molecules.", "The magnetic order is undecided, since the lowest states are too close to rank with confidence.", "It has no gap, as the valence and conduction bands overlap, by at least 0.03 eV. DFT can miss strong correlation in the 5f bands of neptunium, so the real states at the Fermi level may be quite different.", "With spin–orbit coupling it has no gap, as the valence and conduction bands, of both spins together, overlap by at least 0.03 eV. Without it there is none, as they overlap by at least 0.03 eV. The two overlaps come from different k-points, so a change in them needn't all be the coupling's."]}, "run_times": {"relaxation_and_ground_state": ["The learned potential PET-OMat, first guess at the structure, which DFT may not use (10 atoms): 9 s on 4 vCPUs (AMD EPYC).", "r²SCAN single point, 3 runs (10 atoms): from 61 s (240 k-points, light settings) to 84 s (240 k-points, spin-polarised, light settings) on 4 vCPUs (Intel Xeon), summing to 3.6 min.", "r²SCAN single point, 15 runs (spin-polarised): from 21 s (10 atoms, 300 k-points, light settings) to 18 min (20 atoms, 288 k-points) on 16 vCPUs, summing to 62 min.", "r²SCAN relaxation, 2 runs (spin-polarised, 7 steps): 2.3 min (10 atoms, 96 k-points) and 15 min (20 atoms, 120 k-points) on 16 vCPUs (Intel Xeon).", "r²SCAN relaxation (20 atoms, 120 k-points, spin-polarised, 8 steps): 34 min on 32 vCPUs (Intel Xeon).", "r²SCAN relaxation, with its SCF unconverged (20 atoms, 120 k-points, spin-polarised): 6.6 min on 16 vCPUs (Intel Xeon).", "r²SCAN single point with band energies, 6 runs (10 atoms, 576 k-points, spin-polarised): from 80 s (bands at 33 k-points) to 3.0 min (bands at 625 k-points) on 16 vCPUs (Intel Xeon), summing to 12 min.", "r²SCAN single point with density of states (10 atoms, 96 k-points, 768-point k-mesh for the density of states, spin-polarised): 50 s on 16 vCPUs (Intel Xeon).", "r²SCAN+SOC single point with density of states (10 atoms, 96 k-points, 768-point k-mesh for the density of states): 5.6 min on 16 vCPUs (Intel Xeon).", "r²SCAN+SOC single point with band energies (10 atoms, 96 k-points, bands at 16 k-points): 5.1 min on 16 vCPUs (Intel Xeon).", "Together these used 47 vCPU-hours."]}}